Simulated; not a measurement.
{"formula": "FeB2", "space_group": "P6_3/mmc", "property": "relaxed structure and formation energy", "method": {"name": "r²SCAN", "program": "dft", "known_error": "On magnetic metals in our tests, it missed measured formation enthalpies by 0.08 eV per atom and volumes by 2% on average. Its competing phases and elements may have used one too. Put on one zero, their energies agreed within 0.13 meV per atom in nine of ten, but about one magnetic run in fifty ended in another state."}, "notes": ["A learned potential took the relaxation's first steps, and DFT finished it. No distortion of lower symmetry was looked for, except any that an order of spins or orbitals brings, so the crystal may be unstable against one.", "The hull is built from a list of measured and predicted phases of these elements, in the same method. Most of those were relaxed by a learned potential and then loosely by DFT, which in a few left the potential's cell as it was.", "In our tests the cohesive energies of 22 transition metals missed by 0.4 eV per atom on average, and a compound carries its elements' errors in proportion.", "The states at the Fermi level are averaged over about 0.1 eV.", "The formation energy is relative to ferromagnetic bcc Fe and α-rhombohedral B.", "r²SCAN puts the magnetic metals Cr, Fe and Co too low in energy beside many of their compounds, so one that has been made can seem unstable, most of all where that element is among its competing phases. In our tests, the formation energies of CoSb, Co₂P, Zr₂Co, HfCo₂, FeGe, FeSi and Cr₃Si lay about 0.1 to 0.2 eV per atom above measured ones, but those of Pt's alloys with Cr or Fe (CrPt₃, FePt, FePt₃ and Fe₃Pt) lay about as far below.", "r²SCAN can give a metal moments that are too large, or that the real one lacks, and can choose the wrong order."], "values": {"formation_energy_eV_per_atom": -0.109, "energy_above_hull_meV_per_atom": 68, "cohesive_energy_eV_per_atom": 5.79, "band_gap_eV": 0.0, "states_at_fermi_level_per_eV_per_atom": 0.28, "unenhanced_sommerfeld_coefficient_mJ_per_K2_per_mol_of_atoms": 0.66, "density_g_per_cm3": 5.65, "volume_Å3_per_atom": 7.59, "magnetic_order": "antiferromagnetic", "kind_of_order_is_decided_in_this_method": true, "net_moment_μB_per_formula_unit": 0.0, "dimensions_of_bonding": 3, "is_polar": false, "nearest_neighbours_Å": {"B–B": 1.78, "Fe–B": 2.05}, "neighbours": {"Fe": "8 B (2 at 2.05 and 6 at 2.08 Å) and 6 Fe at 2.80 Å", "B": "3 B at 1.78 Å and 4 Fe (1 at 2.05 and 3 at 2.08 Å)"}, "lowest_mixture_of_other_formulas": [{"formula": "FeB", "space_group": "Cmcm", "share_of_atoms": 0.667, "formation_energy_eV_per_atom": -0.265, "structure_is_from": "the Materials Project"}, {"formula": "B", "share_of_atoms": 0.333}], "energy_above_that_mixture_meV_per_atom": 68}, "measured": ["Measured on FeB2 (P6/mmm): volume 8.12 Å³/atom (diffraction)."], "structure": {"cell": {"a": 2.8, "c": 6.704}, "sites": [["Fe", "2c", "1/3", "2/3", 0.25], ["B", "4f", "1/3", "2/3", 0.5559]], "relaxed_in": "r²SCAN", "before_relaxation": {"source": "a calculated one from the Alexandria database", "space_group": "P6_3/mmc", "cell": {"a": 2.804, "c": 6.725}, "sites": [["Fe", "2c", "1/3", "2/3", 0.25], ["B", "4f", "1/3", "2/3", 0.5569]]}}, "notes_on_the_results": {"notes": ["Another structure of this formula, one from the Materials Project in space group Pnma, lies 28 meV per atom below the crystal. That structure has a formation energy of −0.137 eV per atom and 7.1 Å³ per atom, and is listed with 12 atoms in its primitive cell. On its own mesh of k-points, that structure's gap is 0.5 eV in r²SCAN (a full calculation, which looks between those k-points, may find it up to 1 eV narrower, or closed).", "It has no gap, as the valence and conduction bands overlap, by at least 0.43 eV."]}, "run_times": {"relaxation_and_ground_state": ["The learned potential PET-OMat, first guess at the structure, which DFT may not use (6 atoms): 10 s on 4 vCPUs (AMD EPYC).", "r²SCAN single point, 13 runs: from 6 s (6 atoms, 1,176 k-points, light settings) to 19 s (6 atoms, 2,592 k-points, spin-polarised) on 4 vCPUs, summing to 2.8 min.", "r²SCAN single point, 6 runs (spin-polarised, light settings): from 4 s (12 atoms, 588 k-points) to 12 s (24 atoms, 288 k-points) on 16 vCPUs (AMD EPYC), summing to 41 s.", "r²SCAN relaxation, 2 runs (6 atoms, 1,014 k-points, spin-polarised): 17 s (8 steps) and 22 s (6 steps) on 4 vCPUs (Intel Xeon).", "r²SCAN relaxation, 6 runs (spin-polarised): from 6 s (6 atoms, 1,014 k-points, 7 steps) to 12 s (12 atoms, 400 k-points, 7 steps) on 16 vCPUs (AMD EPYC), summing to 50 s.", "r²SCAN single point (24 atoms, 288 k-points, spin-polarised, light settings): 1.7 min on 16 vCPUs (AMD EPYC).", "r²SCAN single point with band energies, 2 runs (6 atoms, 2,592 k-points, spin-polarised): 11 s (bands at 356 k-points) and 15 s (bands at 1,033 k-points) on 16 vCPUs (AMD EPYC).", "r²SCAN single point with band energies, 2 runs (6 atoms, 2,592 k-points, spin-polarised): 24 s (bands at 38 k-points) and 28 s (bands at 14 k-points) on 4 vCPUs.", "Together these used 76 vCPU-minutes."]}}